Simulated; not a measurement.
{"formula": "LaS", "space_group": "Fm-3m", "property": "relaxed structure and ground state", "method": {"name": "r²SCAN", "program": "ABINIT 10.8.3", "in_general": "The crystal is relaxed with density functional theory in ABINIT, a plane-wave PAW code, using r²SCAN, a meta-GGA functional, with spin. DFT starts from a learned potential's guess (PET-MAD or PET-OMat) where that lies near the starting structure, and from the starting structure too where the guess goes far. A few collinear magnetic orders are tried wherever a moment survives, and the relaxation keeps the starting symmetry unless such an order lowers it. All this is at 0 K, for perfectly ordered crystals, without zero-point energy, spin–orbit coupling, a Hubbard U or long-range dispersion forces. ABINIT's PAW files are the JTH set, which was made with PBE."}, "structure": {"cell": {"a": 5.895}, "sites": [["La", "4a", 0, 0, 0], ["S", "4b", 0.5, 0.5, 0.5]], "relaxed_in": "r²SCAN", "starting_structure": "a measured one from the Crystallography Open Database", "before_relaxation": {"space_group": "Fm-3m", "cell": {"a": 5.854}, "sites": [["La", "4a", 0, 0, 0], ["S", "4b", 0.5, 0.5, 0.5]]}}, "values": {"volume_Å3_per_atom": 25.61, "density_g_per_cm3": 5.54, "formation_energy_eV_per_atom": -2.425, "band_gap_eV": 0.0, "magnetic_order": "none"}, "measured": ["Measured at an unlisted temperature: a = 5.854 Å (High Temperature Science 2, 398, 1970; COD 1539531). The relaxed volume is 2.1% larger."], "notes_on_the_results": {"notes": ["Relaxed LaS: space group Fm-3m, 2 atoms in the primitive cell, 25.61 Å³ per atom, 5.54 g/cm³", "Neighbours: La has 6 S at 2.95 Å [LaS₆ octahedron]. S has 6 La at 2.95 Å.", "Formation energy: −2.425 eV per atom, from double hcp La (space group P6_3/mmc) and orthorhombic S₈ (space group Fddd).", "Magnetism: no moments. No lower state came from starting with parallel spins. The first, coarse run had moments, which died in the relaxation.", "Band gap (r²SCAN): none, so it is a metal. The density of states at the Fermi level, averaged over about 0.1 eV, is 0.58 per eV per atom."]}, "run_times": {"this_calculation": ["ABINIT, r²SCAN single point, 3 runs (2 atoms, light settings): from 23 s (9×9×9 k-mesh) to 39 s (9×9×9 k-mesh, spin-polarised) on 16 vCPUs, summing to 1.7 min.", "The learned potential PET-OMat, finite-difference Hessian to precondition DFT's relaxation, 3 runs (2 atoms): 7 to 8 s each on 4 vCPUs (AMD EPYC), summing to 23 s.", "ABINIT, r²SCAN relaxation, 3 runs (2 atoms, 3 steps): from 3.7 min (1,024 k-points, spin-polarised) to 4.2 min (13×13×13 k-mesh) on 16 vCPUs (AMD EPYC), summing to 12 min.", "ABINIT, r²SCAN single point with band energies (2 atoms, 1,024 k-points, bands at 96 k-points): 61 s on 16 vCPUs (AMD EPYC).", "Together these used 3.9 vCPU-hours."]}}